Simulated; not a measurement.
{"formula": "C14H10BrF3O4", "space_group": "P-1", "property": "orbital make-up of the electronic states", "method": {"name": "r²SCAN+rVV10, with Löwdin's projections of the states", "program": "our DFT code", "known_error": "In our tests on 61 crystals, our DFT code and VASP agreed within 0.05 eV on a centre and 1 point on a share nine times in ten, but another choice of orbitals often changes a share by 10 to 60% of itself, and typically moves a centre by 0.1 eV, or by 0.3 for an early metal's d and 0.7 for a metal's p."}, "notes": ["Our DFT code projects the states on free atoms' orbitals, made orthogonal by Löwdin's method, and our own script averages over energy, so counts and shares are approximate.", "A shell's centre is the mean energy of the middle 80% of its filled states, over all its element's atoms, and its marks are the means around their 10% and 90% points. Its count includes its share of the bonds, so a formally empty shell has one too.", "Energies are from the valence-band top, and states are counted down to −12 eV. A shell may have gaps between its marks, so its centre is a mean and needn't be a level. Weight in a distant band can pull a mark far out, and the centre too.", "The shares of the highest filled and the lowest empty state are means over any states that are degenerate with them. Those within 0.3 eV can differ, since a flatter band nearby can outweigh that state.", "The rest of the states lies in shells that aren't named, such as most elements' outer s, or in no orbital, as between the atoms.", "These states are calculated without spin–orbit coupling, which would split Br 4p.", "The remaining notes are on the crystal's structure and ground state.", "In a crystal of molecules, the gap in r²SCAN+rVV10 was typically 35 to 45% narrower than by G₀W₀ in our tests."], "caution": "Some of these results are doubtful; see the notes after them.", "values": {"filled_shells": {"C 2p": {"electrons_per_atom": 2.6, "centre_eV": -5.03, "lower_mark_eV": -9.7, "upper_mark_eV": -1.3}, "H 1s": {"electrons_per_atom": 0.7, "centre_eV": -5.04, "lower_mark_eV": -10.2, "upper_mark_eV": -2.6}, "O 2p": {"electrons_per_atom": 4.4, "centre_eV": -3.96, "lower_mark_eV": -8.5, "upper_mark_eV": -0.9}, "Br 4p": {"electrons_per_atom": 5.1, "centre_eV": -1.18, "lower_mark_eV": -4.1, "upper_mark_eV": -0.5}, "F 2p": {"electrons_per_atom": 5.2, "centre_eV": -6.13, "lower_mark_eV": -9.8, "upper_mark_eV": -4.3}}, "shares_within_0.3_eV_of_the_valence_band_top_percent": {"C 2p": 69, "O 2p": 26, "Br 4p": 4, "the rest": 1}, "shares_within_0.3_eV_of_the_conduction_band_bottom_percent": {"C 2p": 79, "O 2p": 16, "F 2p": 2, "the rest": 3}, "shares_of_the_highest_filled_state_percent": {"C 2p": 71, "O 2p": 25, "Br 4p": 3, "the rest": 1}, "shares_of_the_lowest_empty_state_percent": {"C 2p": 79, "O 2p": 16, "F 2p": 2, "the rest": 3}}, "structure": {"cell": {"a": 6.015, "b": 10.761, "c": 10.837, "alpha": 101.81, "beta": 92.75, "gamma": 105.39}, "sites": [["C", "2i", 0.001, 0.1168, 0.271], ["C", "2i", 0.0303, 0.7419, 0.8854], ["C", "2i", 0.0424, 0.3003, 0.0076], ["C", "2i", 0.0564, 0.164, 0.1586], ["C", "2i", 0.0876, 0.0223, 0.3026], ["C", "2i", 0.1442, 0.8206, 0.6402], ["C", "2i", 0.204, 0.2485, 0.9435], ["C", "2i", 0.2143, 0.1119, 0.0879], ["C", "2i", 0.2109, 0.5897, 0.3161], ["C", "2i", 0.2432, 0.9674, 0.2262], ["C", "2i", 0.292, 0.1543, 0.9812], ["C", "2i", 0.3866, 0.2689, 0.5916], ["C", "2i", 0.4667, 0.6221, 0.3019], ["C", "2i", 0.4881, 0.3572, 0.8303], ["H", "2i", -0.026, 0.3713, 0.9726], ["H", "2i", 0.049, 0.9856, 0.387], ["H", "2i", 0.1561, 0.7014, 0.8357], ["H", "2i", 0.111, 0.511, 0.2382], ["H", "2i", 0.1552, 0.6784, 0.3156], ["H", "2i", 0.1786, 0.5605, 0.4055], ["H", "2i", 0.2025, 0.2527, 0.6009], ["H", "2i", 0.4162, 0.1144, 0.9291], ["H", "2i", 0.4224, 0.2949, 0.501], ["H", "2i", 0.4339, 0.178, 0.5943], ["O", "2i", 0.2643, 0.286, 0.832], ["O", "2i", 0.2984, 0.016, 0.1203], ["O", "2i", 0.3329, 0.8847, 0.248], ["O", "2i", 0.3726, 0.6019, 0.0776], ["Br", "2i", 0.4329, 0.5426, 0.6973], ["F", "2i", 0.0347, 0.6921, 0.5924], ["F", "2i", 0.1895, 0.8786, 0.5421], ["F", "2i", 0.3507, 0.8261, 0.6986]], "relaxed_in": "r²SCAN+rVV10", "starting_structure": "a measured one from the Crystallography Open Database"}, "ground_state": {"method": "r²SCAN+rVV10", "program": "our DFT code", "energy_above_hull_meV_per_atom": 256, "magnetic_order": "none"}, "notes_on_the_results": {"notes": ["What a shell has below the lowest energy that is counted, as in the 2s bands of N, O and F, is left out, so its count can be short. That limit may run through a band here, so the marks and centres of H 1s may depend on it.", "The remaining notes are on the crystal's structure and ground state.", "Its volume ends 8% smaller than in the measured structure from which it began. The calculation leaves out thermal and zero-point expansion."]}, "run_times": {"this_property": ["Our DFT code, r²SCAN+rVV10 single point with density of states (64 atoms, 45 k-points, 360-point k-mesh for the density of states): 2.2 min on 16 vCPUs (AMD EPYC)."]}}